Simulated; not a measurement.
{"formula": "Ra2CdMoO6", "space_group": "Fm-3m", "property": "spin–orbit splittings at the band edges", "method": {"name": "r²SCAN with spin–orbit coupling", "program": "dft", "known_error": "In our tests on 11 semiconductors with no atom heavier than tellurium, r²SCAN's split-off energies were typically 5% under the measured ones (in Carrier and Wei, arXiv:cond-mat/0403409), while its gaps are usually too narrow, and its spin splittings have had only one test against measurement (Sakano et al., arXiv:1205.3005)."}, "notes": ["The bands, and so the gap, were made self-consistent with spin–orbit coupling, with no atom moved.", "The crystal has an inversion, which with time reversal keeps every level twofold, so no band's spins are split.", "The remaining notes are on the crystal's structure and ground state.", "Nearly all the compounds of Ra from which the hull is built are copies of like elements' compounds, so a missing competing phase is likelier than usual.", "The gap in r²SCAN is typically 20 to 30% too narrow, by our tests."], "values": {"r²SCAN_gap_without_the_coupling_eV": 2.72, "r²SCAN_gap_with_the_coupling_eV": 2.69, "valence_top_at": "L", "conduction_bottom_at": "X", "valence_spin_splitting_meV": 0, "valence_spin_splitting_coefficient_α_eV_Å": 0, "conduction_spin_splitting_meV": 0, "conduction_spin_splitting_coefficient_α_eV_Å": 0}, "structure": {"cell": {"a": 8.444}, "sites": [["Ra", "8c", 0.25, 0.25, 0.25], ["Cd", "4a", 0, 0, 0], ["Mo", "4b", 0.5, 0.5, 0.5], ["O", "24e", 0.272, 0, 0]], "relaxed_in": "r²SCAN", "starting_structure": "a guess, made by putting other elements into another crystal's structure, with its cell estimated from like compounds, by learned potentials and a fit to DFT's volumes"}, "ground_state": {"method": "r²SCAN", "program": "dft", "energy_above_hull_meV_per_atom": 0, "magnetic_order": "none"}, "notes_on_the_results": {"notes": ["Without the coupling, neither edge is a threefold level that lies clear of the other bands, so no split-off energy is given."]}, "run_times": {"this_property": ["r²SCAN+SOC single point with band energies (10 atoms, 4×4×4 k-mesh, with a search for the band edges over many further k-points): 33 s on 16 vCPUs (AMD EPYC)."]}}